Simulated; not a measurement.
{"formula": "Zn(NO3)2·2H2O", "space_group": "P2_1/c", "property": "effective masses", "method": {"name": "r²SCAN+rVV10 without spin–orbit coupling or phonons, as the bare bands' conductivity masses, averaged over each edge's carriers at 300 K", "program": "The DFT code and BoltzTraP2 26.3.1"}, "notes": ["The layers lie in the bc plane.", "A carrier's mass is the harmonic mean over directions.", "The distance to the next band is the least at one k-point, among the states within 0.1 eV of the edge.", "Coordinates of k are in the reciprocal axes of the conventional cell.", "The remaining notes are on the crystal's structure and ground state.", "The gap in r²SCAN+rVV10 is typically 20 to 30% too narrow, by our tests."], "caution": "Some of these results are doubtful; see the notes after them.", "structure": {"cell": {"a": 5.576, "b": 5.899, "c": 8.421, "beta": 89.32}, "sites": [["Zn", "2a", 0, 0, 0], ["N", "4e", 0.2541, 0.148, 0.6979], ["H", "4e", 0.2056, 0.6665, 0.892], ["H", "4e", 0.4118, 0.7197, 0.4837], ["O", "4e", 0.0486, 0.1111, 0.7577], ["O", "4e", 0.2406, 0.7552, 0.4908], ["O", "4e", 0.266, 0.2364, 0.07], ["O", "4e", 0.4365, 0.0764, 0.7584]], "relaxed_in": "r²SCAN+rVV10", "starting_structure": "a measured one from the Crystallography Open Database"}, "values": {"electron_mass_mₑ": 5.8, "electron_masses_by_direction_mₑ": {"at 2° from the normal to the bc plane": 3.1, "at 2° from c": 9.4, "along b": 11}, "electron_mass_within_layers_mₑ": 10, "electron_density_of_states_mass_mₑ": 9.6, "effective_density_of_conduction_states_at_300_K_per_cm3": 7.5e+20, "conduction_bottom_at": "zone-boundary point k = (0, 0.5, 0.5)", "distance_to_the_next_conduction_band_eV": 0.0, "hole_mass_mₑ": 3.5, "hole_masses_by_direction_mₑ": {"at 4° from c": 2.0, "along b": 5.3, "at 4° from the normal to the bc plane": 5.5}, "hole_mass_within_layers_mₑ": 3.0, "hole_density_of_states_mass_mₑ": 3.4, "effective_density_of_valence_states_at_300_K_per_cm3": 1.6e+20, "valence_top_at": "Γ", "distance_to_the_next_valence_band_eV": 0.19}, "ground_state": {"method": "r²SCAN+rVV10", "program": "dft", "energy_above_hull_meV_per_atom": 0, "magnetic_order": "none"}, "notes_on_the_results": {"notes": ["Two bands meet at the conduction bottom.", "The remaining notes are on the crystal's structure and ground state.", "Its volume ends 6% smaller than in the measured structure from which it began. The calculation leaves out thermal and zero-point expansion."], "on_the_method": {"known_error": "We have no test on bands as narrow as its electrons' and holes', whose masses depend strongly on the functional, and whose real carriers often hop as small polarons."}}, "run_times": {"this_property": ["r²SCAN+rVV10 single point with band energies, 5 runs (30 atoms, 36 k-points): from 9 s (bands at 63 k-points) to 20 s (bands at 320 k-points) on 16 vCPUs (AMD EPYC), summing to 81 s.", "r²SCAN+rVV10 single point with band energies (30 atoms, 36 k-points, bands at 1 k-point): 10 s on 4 vCPUs (AMD EPYC).", "BoltzTraP2, band interpolation and Boltzmann transport (30 atoms, 8 bands, 483 irreducible k-points): 6 s on 4 vCPUs (AMD EPYC).", "Together these used 23 vCPU-minutes."]}}